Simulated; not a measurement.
{"formula": "Fe14CoSi", "space_group": "Cmmm", "property": "magnetic moments under pressure", "method": {"name": "r²SCAN, from cells of slightly less and more volume with the shape and atoms relaxed, at 0 K", "program": "dft", "known_error": "In our tests of r²SCAN on three strongly magnetic metals, the net moment's fall with pressure was within 12% of the measured one in two of them, but three times too small in YFe₂, and in 29 crystals whose d ln m/d ln V was 1 or more, another meta-GGA found no magnetic order in half, and typically differed by a factor of two in the rest."}, "notes": ["The remaining notes are on the crystal's structure and ground state.", "r²SCAN puts the magnetic metals Cr, Fe and Co too low in energy beside many of their compounds, so one that has been made can seem unstable, most of all where that element is among its competing phases.", "r²SCAN can give a metal moments that are too large, or that the real one lacks, and can choose the wrong order."], "structure": {"cell": {"a": 5.749, "b": 8.035, "c": 8.026}, "sites": [["Fe", "2a", 0, 0, 0], ["Fe", "2b", 0.5, 0, 0], ["Fe", "4e", 0.25, 0.25, 0], ["Fe", "4f", 0.25, 0.25, 0.5], ["Fe", "8n", 0, 0.246, 0.2527], ["Fe", "8o", 0.2543, 0, 0.2509], ["Co", "2c", 0.5, 0, 0.5], ["Si", "2d", 0, 0, 0.5]], "relaxed_in": "r²SCAN", "starting_structure": "a calculated one from the Alexandria database"}, "values": {"log_moment_slope_with_log_volume": 0.62, "hydrostatic_bulk_modulus_GPa": 177}, "ground_state": {"method": "r²SCAN", "program": "dft", "energy_above_hull_meV_per_atom": 14, "magnetic_order": "ferromagnetic"}, "notes_on_the_results": {"notes": ["With 2% less and more volume (steps of 0.02 in ln V), and the shape and atoms relaxed, in the same magnetic order, the pressure changes by +3.64 and −3.45 GPa, which is a bulk modulus of 177 GPa. Each 1% of volume changes a by 0.39%, b by 0.28% and c by 0.33%.", "The integral of the spin density's size, which is 2.67 μB per atom, changes by −1.32% when squeezed and by +1.15% when stretched, so d ln m/d ln V is 0.62. The net moment changes by −0.442 and +0.355 μB per formula unit."]}, "run_times": {"this_property": ["r²SCAN relaxation in a fixed cell, 8 runs (16 atoms, 500 k-points, spin-polarised): from 30 s (1 step) to 59 s (3 steps) on 16 vCPUs (AMD EPYC), summing to 6.1 min."]}}